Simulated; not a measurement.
{"formula": "In4As3P", "space_group": "P-43m", "property": "doping limits", "method": {"name": "r²SCAN+rVV10 supercells of the charged native defects, at one k-point, corrected for their size, and set against HSE06's band edges, with the energies of some that come near setting a limit from a larger supercell of 96 atoms", "program": "VASP 6.6.1, with our DFT code for the band edges and the permittivity, and pydefect 0.10.1 for the correction", "known_error": "Where two crystals' limits differed by 0.75 eV or more, the one with the lower value had reached the higher measured carrier density in 26 of 26 p-type pairs, mostly against three oxides, and 36 of 47 n-type ones, and in wide gaps the limits can be too hopeful by 0.7 eV or more."}, "notes": ["A limit is the Fermi level at which the first of these native defects costs nothing, and says nothing of whether a dopant dissolves or is shallow."], "caution": "Some of these results are doubtful; see the notes after them.", "values": {"host_band_gap_eV": 0.65, "p_type_limit_above_valence_band_eV": -0.54, "n_type_limit_below_conduction_band_eV": -1.12, "growth_for_these_limits": "the best for each doping"}, "structure": {"cell": {"a": 6.032}, "sites": [["In", "4e", 0.246, 0.246, 0.246], ["As", "3c", 0, 0.5, 0.5], ["P", "1a", 0, 0, 0]], "relaxed_in": "r²SCAN+rVV10", "starting_structure": "an ordered model of a disordered alloy, made by putting other elements into a structure from the Materials Project or the Crystallography Open Database and relaxing it with the learned potential PET-OMat"}, "ground_state": {"method": "r²SCAN+rVV10", "program": "our DFT code", "energy_above_hull_meV_per_atom": 3, "magnetic_order": "none"}, "notes_on_the_results": {"notes": ["The limits are from vacancies of In, As and P; interstitial In, As and P; the antisites P on In, As on In, In on P and In on As. Net charges are in brackets, with any spin. With its electrons paired, each is taken at its usual charges, or, if it has none, at growing charges of both signs, up to one that is too great for it, and beyond 4 only as far as its ions' full charges lead. Unpaired electrons are tried where one of those states has a level for them. A listed state needn't be the defect's stable one anywhere in the gap, and at a high charge may include carriers that the host traps beside it. The supercell has 48 atoms, and its images lie 10.4 Å apart. There, at one mean-value k-point, away from Γ, VASP relaxed 111 defect structures with PBEsol, and then, with r²SCAN+rVV10, each defect's best at each charge that it held. A relaxation stops, often at its first step in the second functional, once it is predicted to gain under 4 meV more in the first or 8 meV in the second, and that gain is counted. One that runs out of steps may have up to 50 meV left. The size correction (after Kumagai and Oba) uses a static permittivity of 13.9, from our DFT code's perturbation theory with r²SCAN. That functional gives this crystal a direct gap of only 0.37 eV, so the permittivity is a rough one, from a coarse k-mesh that avoids the points of high symmetry.", "Aligned by the mean electrostatic potential, HSE06's valence-band top lies 0.16 eV below r²SCAN+rVV10's, and its conduction-band bottom 0.14 eV above r²SCAN+rVV10's, whose gap is 0.35 eV with the supercell's settings. The chemical potentials are bounded by the crystal's competing phases, calculated in our DFT code with r²SCAN+rVV10 at 0 K. Any lower form of its own formula is ignored. These energies put the crystal 3 meV per atom above its competing phases of other formulas, which is within the functional's error, so it is taken as level with them, which narrows the chemical potentials' range or fixes them.", "With r²SCAN+rVV10, VASP also relaxed the defects that come within 0.2 eV of setting a limit in a larger supercell, of 96 atoms whose images lie 14.8 Å apart, and corrected them likewise. That changed their energies by −0.08 eV for interstitial In (3+), +0.03 eV for As on In (2+), +0.04 eV for P on In (2+), −0.04 eV for the P vacancy (3+), −0.06 eV for the As vacancy (3+), −0.12 eV for the In vacancy (3−), +0.01 eV for In on P (2−), +0.06 eV for the P vacancy (3−), +0.01 eV for In on As (2−), −0.06 eV for the P vacancy (4−, spin 1/2), +0.05 eV for the As vacancy (3−) and −0.06 eV for the As vacancy (4−, spin 1/2). The results include those changes, while the structures and the other defects' energies are the first cell's. The first cell alone gave a p-type limit of −0.56 eV and an n-type limit of −1.15 eV. In our tests, doubling the cell once more moved such defects' pinning levels by 0.03 eV on average, either way, and by 0.16 at most.", "p-type limit: −0.54 eV, counted from the valence-band top into the gap, and so inside the band. Only with the Fermi level there would As on In (2+) and interstitial In (3+) cost nothing. This is with chemical potentials, counted from the elements at 0 K, of −0.49 eV for In, −0.23 eV for As and −0.21 eV for P, in equilibrium with solid InAs from the Materials Project and solid InP from the Materials Project.", "In that growth, with the Fermi level at the valence-band top, the formation energies, in the order in which the donors would pin it, are 1.09 eV for As on In (2+), 1.63 eV for interstitial In (3+), 1.11 eV for P on In (2+), 2.02 eV for the P vacancy (3+), 2.16 eV for the As vacancy (3+), 2.50 eV for interstitial As (3+), 2.72 eV for interstitial P (3+), 1.99 eV for interstitial In (2+, spin 1/2), 2.38 eV for the P vacancy (2+, spin 1/2), 2.42 eV for the As vacancy (2+, spin 1/2), 2.49 eV for interstitial P (2+, spin 1/2), 2.64 eV for interstitial As (2+, spin 1/2), 1.39 eV for As on In (+, spin 1/2), 1.69 eV for P on In (+, spin 1/2), 2.09 eV for the P vacancy (+), 2.14 eV for the As vacancy (+), 2.27 eV for interstitial In (+), 2.38 eV for interstitial P (+) and 2.50 eV for interstitial As (+). Where a defect costs more at a greater charge, by these energies it never takes that charge with the Fermi level in the gap. As on In (2+) has 1 P at 2.39 Å and 3 As at 2.48 Å, where In had 1 P at 2.57 Å and 3 As at 2.63 Å.", "n-type limit: −1.12 eV, counted from the conduction-band bottom into the gap, and so inside the band. Only with the Fermi level there would the In vacancy (3−) and In on P (2−) cost nothing. This is with chemical potentials, counted from the elements at 0 K, of −0.01 eV for In, −0.71 eV for As and −0.69 eV for P, in equilibrium with solid InAs from the Materials Project and solid InP from the Materials Project.", "In that growth, with the Fermi level at the conduction-band bottom, the formation energies, in the order in which the acceptors would pin it, are 3.37 eV for the In vacancy (3−), 2.25 eV for In on P (2−), 2.33 eV for In on As (2−), 3.57 eV for the P vacancy (3−), 4.77 eV for the P vacancy (4−, spin 1/2), 4.94 eV for the As vacancy (4−, spin 1/2), 3.75 eV for the As vacancy (3−), 2.89 eV for the P vacancy (2−, spin 1/2), 2.94 eV for the As vacancy (2−, spin 1/2), 3.56 eV for the In vacancy (2−, spin 1/2), 1.93 eV for In on P (−, spin 1/2), 1.97 eV for In on As (−, spin 1/2), 2.16 eV for the As vacancy (−), 2.19 eV for the P vacancy (−), 7.39 eV for interstitial P (3−), 7.65 eV for interstitial As (3−), 6.15 eV for interstitial P (2−, spin 1/2), 6.39 eV for interstitial As (2−, spin 1/2), 3.66 eV for interstitial P (−) and 3.89 eV for interstitial As (−). Where a defect costs more at a greater charge, by these energies it never takes that charge with the Fermi level in the gap. Around the In vacancy (3−), its nearest P (at first 2.57 Å away) moves about 0.25 Å inwards, and its 3 nearest As (at first 2.63 Å away) move about 0.45 Å inwards.", "Far inside a band, a charge state that wasn't calculated can form first. So may one that the defect doesn't hold at the band's edge. Such a limit can therefore be too hopeful, by up to about 1 eV.", "Another form of this crystal is 1 meV per atom lower, so this one may be unstable to a distortion that this supercell can't hold.", "The remaining notes are on the crystal's structure and ground state.", "In r²SCAN+rVV10, a gap as narrow as this crystal's is often half the real one, or less."]}, "run_times": {"this_property": ["Our DFT code, r²SCAN single point, 2 runs (8 atoms): 6 s (54 k-points) and 9 s (256 k-points) on 4 vCPUs (AMD EPYC).", "Our DFT code, r²SCAN single point with band energies, 4 runs (8 atoms, 5×5×5 k-mesh): from 6 s (bands at 2 k-points) to 11 s (bands at 4 k-points) on 4 vCPUs (AMD EPYC), summing to 37 s.", "Our DFT code, HSE06 single point with band energies (8 atoms, 5×5×5 k-mesh, bands at 2 k-points): 53 s on 16 vCPUs (AMD EPYC).", "Our DFT code, r²SCAN DFPT permittivity and Born charges with their ground state (8 atoms, 54 k-points): 2.2 min on 4 vCPUs (AMD EPYC).", "Our DFT code, r²SCAN DFPT Γ-point phonons with their ground state (8 atoms, 54 k-points): 11 min on 4 vCPUs (AMD EPYC).", "pydefect, finite-size charge corrections, 162 runs: 1 to 3 s each on 4 vCPUs, summing to 5.4 min.", "Its runs, timed or not, include those on the perfect crystal, and any on an element, but not those behind its hull of competing phases."]}}